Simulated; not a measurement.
{"formula": "Ca2ZnPN", "space_group": "P2_1/m", "property": "spin–orbit splittings at the band edges", "method": {"name": "r²SCAN with spin–orbit coupling", "program": "dft", "known_error": "In our tests on 11 semiconductors with no atom heavier than tellurium, r²SCAN's split-off energies were typically 5% under the measured ones (in Carrier and Wei, arXiv:cond-mat/0403409), while its gaps are usually too narrow, and its spin splittings have had only one test against measurement (Sakano et al., arXiv:1205.3005)."}, "notes": ["The bands, and so the gap, were made self-consistent with spin–orbit coupling, with no atom moved.", "The crystal has an inversion, which with time reversal keeps every level twofold, so no band's spins are split.", "Coordinates of k are in the reciprocal axes of the conventional cell.", "The remaining notes are on the crystal's structure and ground state.", "The gap in r²SCAN is typically 20 to 30% too narrow, by our tests."], "structure": {"cell": {"a": 6.582, "b": 3.768, "c": 7.902, "beta": 107.37}, "sites": [["Ca", "2e", 0.1739, 0.25, 0.3755], ["Ca", "2e", 0.194, 0.25, 0.9657], ["Zn", "2e", 0.5264, 0.25, 0.7457], ["P", "2e", 0.6902, 0.25, 0.3029], ["N", "2e", 0.8301, 0.25, 0.8271]], "relaxed_in": "r²SCAN", "starting_structure": "a calculated one from the Alexandria database"}, "values": {"r²SCAN_gap_without_the_coupling_eV": 1.18, "r²SCAN_gap_with_the_coupling_eV": 1.17, "valence_top_at": "Γ", "conduction_bottom_at": "near k = (0.31, 0.49, −0.21)", "valence_spin_splitting_meV": 0, "valence_spin_splitting_coefficient_α_eV_Å": 0, "conduction_spin_splitting_meV": 0, "conduction_spin_splitting_coefficient_α_eV_Å": 0}, "ground_state": {"method": "r²SCAN", "program": "dft", "energy_above_hull_meV_per_atom": 16, "magnetic_order": "none"}, "notes_on_the_results": {"notes": ["Without the coupling, neither edge is a threefold level that lies clear of the other bands, so no split-off energy is given."]}, "run_times": {"this_property": ["r²SCAN+SOC single point with band energies (10 atoms, 50 k-points, with a search for the band edges over many further k-points): 14 s on 16 vCPUs (AMD EPYC)."]}}